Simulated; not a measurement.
{"material": "amorphous Sn₆₃Zn₃₇ oxide", "family": "amorphous oxide semiconductors", "design": {"base": "Zn", "second": "Sn", "second_percent": 63, "third": null, "third_percent": 0, "fourth": null, "fourth_percent": 0}, "nominal_atomic_percent": {"O": 61.98, "Sn": 23.95, "Zn": 14.07}, "method": "The learned potential PET-MAD-S 1.6 cooled 6 melts of about 100 atoms (starting temperature 3300 to 3400 K) at 72 to 76 K/ps, with its pressure corrected to DFT's, to 45% of their starting temperature, and then to 300 K in a few ps. r²SCAN+rVV10 then relaxed each glass's atoms and volume at 0 K. Springs kept the hot anions from pairing. So fast a quench leaves more disorder than a real glass has, and the composition may really crystallise or unmix. VASP then calculated the cells in r²SCAN+rVV10 at one k-point, without spin. A cell counts as relaxed if no force is over 0.15 eV/Å. A learned potential proposes how the ions follow a strain or a field, and directions in which it slides are pinned. That can leave one cell's modulus a fifth too high. The moduli are Voigt's averages, an upper bound. Neighbours are counted within 1.32 times the cation's usual distance to its three nearest anions, and their means are over the cations. The mean bond length averages each kind of bond's median. The formation energy is from the elements' crystals and molecules, whose runs had their own cutoff and k-meshes, with no correction. The electrons' responses are plain r²SCAN's. ε∞ is from our DFT code, by perturbation theory on a 3×3×3 mesh, with the cells as VASP had relaxed them. The ions' part of κ is VASP's, with Born charges from a finite field at one k-point. The spectrum is VASP's, of independent electrons on a 3×3×3 mesh, with the empty bands raised by HSE06's shift. Tauc's line is fitted where α is 30,000 to 200,000 per cm, and no gap is given where it ends well below the cells' lowest transitions. The index is at 633 nm, from our DFT code's ε∞, with that spectrum's dispersion.", "check_against_measurements": {"summary": "Against measurements on dense films and bulk glasses of oxides and oxynitrides, this method's mean error, and its root-mean-square error in a change, were: density 1% low and 5% (45 cases); Young's modulus 18% low and 21% (29 cases); index 1% high and 3% (34 cases); dielectric constant κ 3% low and 37% (76 cases); Tauc gap 13% low and 23% (31 cases, and 1 with no value). Over amorphous materials of all sorts, they were 1% high and 2% for 50 bond lengths, and 1% high and 13% for 53 coordination numbers. No formation energy or thermal conductivity was compared. Those cases had ε∞ from VASP's finite field at one k-point, so the index and κ with our DFT code's ε∞ haven't been compared with measurements.", "properties": {"density": {"bar": "met", "least_change_taken_as_resolved": "12%"}, "Young's modulus": {"bar": "missed, with an error in a change of 21% (23% among films), against a bar of 11% and 64% for predicting no change", "least_change_taken_as_resolved": "26%"}, "refractive index": {"bar": "missed, with an error in a change of 4.1% among films, against a bar of 3.5% and 19% for predicting no change", "least_change_taken_as_resolved": "7%"}, "dielectric constant κ": {"bar": "missed, with an error in a change of 37% (45% among films), against a bar of 15% and 90% for predicting no change", "least_change_taken_as_resolved": "57%"}, "mean bond length": {"bar": "missed, with an error in a change of 2.7% among films, against a bar of 2% and 22% for predicting no change", "least_change_taken_as_resolved": "4%"}, "mean coordination number": {"bar": "missed, with an error in a change of 13% (15% among films), against a bar of 10% and 69% for predicting no change", "least_change_taken_as_resolved": "17%"}}}, "density_g_per_cm3": {"mean": 6.304, "standard_error": 0.047, "cells": 6}, "youngs_modulus_gpa": {"mean": 117.119, "standard_error": 3.213, "cells": 6}, "refractive_index": {"mean": 2.129, "standard_error": 0.017, "cells": 4}, "static_dielectric_constant": {"mean": 14.754, "standard_error": 0.651, "cells": 4}, "mean_coordination": {"mean": 5.355, "standard_error": 0.048, "cells": 6}, "mean_bond_length_angstrom": {"mean": 2.049, "standard_error": 0.005, "cells": 6}, "formation_energy_ev_per_atom": {"mean": -1.707, "standard_error": 0.004, "cells": 6}, "reuss_lower_bound_on_youngs_modulus_gpa": 107.296, "neighbours": {"O": {"Sn": {"number": 2.274, "median_distance_angstrom": 2.068}, "Zn": {"number": 1.008, "median_distance_angstrom": 2.006}}, "Sn": {"O": {"number": 5.875, "median_distance_angstrom": 2.068}}, "Zn": {"O": {"number": 4.464, "median_distance_angstrom": 2.006}}}, "notes_on_the_results": {"remarks": ["HSE06's highest filled and lowest empty levels at Γ, which may be a defect's, lie 2.40, 2.36, 2.19, 1.82 eV apart in the cells. It puts the six levels on each side of the gap 1.19 eV further apart, on average, than r²SCAN does.", "No Tauc gap is given, since the fitted line ends below the cells' lowest transitions.", "The cells' own indices are 2.087, 2.120, 2.140, 2.167, and those cells' mean density is 6.337 g/cm³.", "These cells' mean spectrum absorbs at the index's wavelength (α is about 1,000 cm⁻¹), so that figure is the real part."]}, "run_times": ["melt and quench on the learned potential PET-MAD-S 1.6 (100 atoms): 3,950 s on 16 vCPUs (AMD EPYC).", "r²SCAN response to a field in our DFT code, 4 runs (100 atoms): 28 to 31 s each on one H100."]}